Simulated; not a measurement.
{"material": "amorphous Al₀.₈Hf₀.₂O₁.₆ on monolayer WSe₂", "family": "amorphous insulators on monolayer channels", "design": {"channel": "WSe2", "host": "Al", "guest": "Hf", "share": 0.2, "nitrogen": 0}, "what": "one periodic stack of amorphous Al₀.₈Hf₀.₂O₁.₆ and monolayer WSe₂, with two interfaces", "formula": "Al44Hf11W12H8O92Se24", "method": "A stack is periodic, with one perfect trigonal prismatic sheet of 12 formula units between the two faces of a film of the insulator. The film was melted and quenched alone by the learned potential PET-MAD, with every mass set to 25 u, and four hydrogens on each face, which extra anions balance (two H₂O in an oxide). Restraints kept it within 21 Å, the anions apart, and each hydrogen on an anion near its face. That potential, with D3's dispersion, laid the sheet on the film and set the stack's height. Then r²SCAN+rVV10 relaxed its atoms for up to about eight steps at Γ, and r²SCAN at one other k-point lined up the sheet and the film's middle by the potentials at their atoms. The insulator's edges are medians over 6 cells of the glass alone, which PET-MAD quenched and r²SCAN relaxed. They are from PBE0 with 1/ε∞ of exact exchange, in one snapshot of PET-MAD's zero-point and 300 K vibrations. The sheet is cut from the 2H crystal, as r²SCAN+rVV10 relaxes that. Its edges are the free sheet's in HSE06, each moved as spin–orbit coupling moves r²SCAN's. The code is our DFT code, but for the crystal, the spin–orbit shifts and the glass's ε∞, which are VASP's.", "check_against_measurements": {"summary": "This method failed its check, against 20 barriers for holes by photoemission on MoS₂ and WS₂ of one or more layers. A change of insulator was 1.31 eV off (root mean square), where 0.5 was allowed and predicting no change gives 1.28. The values were 1.0 eV off, and the worst, one each of TiO₂ and ZnO, 2.5 eV. Three changes of channel on silica were 0.95 eV off, against 0.57. Six conduction edges by internal photoemission were from 0.4 eV too low to 1.4 eV too high. These figures are from before hydrogen was tethered to the anions in the melt. The channel's gap, which the barrier for electrons subtracts, is unchecked, as are the density, the permittivity and the bonds.", "properties": {}}, "caveats": ["The barriers rest on the dipoles of the film's faces, which the potential and the assumed amount of hydrogen set, and the standard errors leave that out. The potential feels no long-range field, and nothing keeps a film unpolarised. So a stack's barriers are for the film's middle, between faces whose own can differ by 2 eV. An insulator that is grown on a sheet may meet it quite differently, and its screening of the sheet's gap isn't included.", "A stack has a gap if r²SCAN gives it over 0.3 eV at its one k-point. The others are averaged in, and the mean is unsound if they are the majority.", "By our own rule, a cell is partly crystallised if its cations' strongest Bragg peak is over half a perfect crystal's. Glassy ones have 0.15 to 0.4 of it, and some lie between.", "The hybrid's gaps of these glasses can miss those of real films by about 2 eV either way. Silica's is 9.9 eV against a measured 8.9 (Afanas'ev and Stesmans, 2000).", "The quick quench leaves defects in some films, such as molecules of water, or silicon with under four anions."], "this_stack": {"electron_barrier_ev": 1.157, "hole_barrier_ev": 4.159, "r2scan_gap_at_one_k_point_ev": 2.267}, "mean_of_all_stacks": {"electron_barrier_ev": 1.613, "hole_barrier_ev": 3.702, "percent_with_a_gap": 100.0}, "partly_crystallised": false, "strongest_bragg_peak_of_the_cations": 0.197, "closest_pair_across_without_hydrogen": {"atoms": "Se–O", "angstrom": 2.89}, "hydrogens_on_no_anion": 0, "oxygens_with_two_or_more_hydrogens": 0, "quench_ps": 14.4, "structure_from_learned_potential": {"lattice_angstrom": [[11.424, 0.0, 0.0], [-5.712, 9.894, 0.0], [0.0, 0.0, 25.355]], "sites_fractional": [["W", 0.1626, 0.6774, 0.0586], ["Se", 0.8306, 0.3451, 0.9921], ["Se", 0.8295, 0.3442, 0.1236], ["W", 0.331, 0.0106, 0.0588], ["Se", 0.9967, 0.6778, 0.9926], ["Se", 0.9956, 0.6769, 0.1243], ["W", 0.1631, 0.1793, 0.0579], ["Se", 0.8301, 0.844, 0.9928], ["Se", 0.829, 0.8446, 0.1238], ["W", 0.3299, 0.5122, 0.0572], ["Se", 0.9969, 0.1785, 0.9924], ["Se", 0.9966, 0.1781, 0.1237], ["W", 0.4958, 0.8437, 0.0578], ["Se", 0.1628, 0.512, 0.992], ["Se", 0.1635, 0.5108, 0.1237], ["W", 0.4968, 0.345, 0.0575], ["Se", 0.1644, 0.0102, 0.9942], ["Se", 0.1622, 0.0108, 0.1232], ["W", 0.6629, 0.6774, 0.0582], ["Se", 0.3296, 0.3444, 0.9917], ["Se", 0.3302, 0.3469, 0.122], ["W", 0.8304, 0.0117, 0.0579], ["Se", 0.4976, 0.678, 0.9923], ["Se", 0.496, 0.6775, 0.1235], ["W", 0.664, 0.1784, 0.0575], ["Se", 0.3286, 0.8441, 0.9932], ["Se", 0.3301, 0.8439, 0.1243], ["W", 0.8301, 0.5109, 0.0581], ["Se", 0.4961, 0.1769, 0.9924], ["Se", 0.498, 0.179, 0.1231], ["W", 0.9949, 0.8425, 0.0586], ["Se", 0.6639, 0.5117, 0.9921], ["Se", 0.6632, 0.511, 0.1235], ["W", 0.9965, 0.3448, 0.058], ["Se", 0.6631, 0.0104, 0.9919], ["Se", 0.6631, 0.0113, 0.1232], ["O", 0.8398, 0.7066, 0.4754], ["Al", 0.5747, 0.6444, 0.3266], ["Al", 0.3523, 0.3425, 0.726], ["Al", 0.9104, 0.834, 0.5242], ["O", 0.9434, 0.2186, 0.524], ["Al", 0.3157, 0.4689, 0.8125], ["Al", 0.7996, 0.1398, 0.686], ["O", 0.9123, 0.8636, 0.3899], ["O", 0.6888, 0.5548, 0.5935], ["O", 0.5262, 0.7816, 0.5866], ["O", 0.1966, 0.3381, 0.6384], ["Al", 0.9392, 0.2791, 0.4579], ["Al", 0.0309, 0.8208, 0.7893], ["O", 0.1999, 0.4126, 0.3768], ["O", 0.1053, 0.5738, 0.7269], ["Al", 0.8363, 0.3962, 0.6412], ["Al", 0.6128, 0.6769, 0.5911], ["O", 0.6304, 0.036, 0.3382], ["O", 0.2575, 0.6868, 0.405], ["Hf", 0.7181, 0.7536, 0.4265], ["O", 0.4056, 0.3401, 0.6224], ["O", 0.9671, 0.4038, 0.8171], ["O", 0.2748, 0.0683, 0.5919], ["O", 0.2874, 0.227, 0.4509], ["Al", 0.4829, 0.6716, 0.7073], ["O", 0.7831, 0.4358, 0.4759], ["O", 0.2288, 0.0639, 0.3005], ["O", 0.1697, 0.3421, 0.8532], ["O", 0.513, 0.6012, 0.6501], ["Al", 0.0897, 0.6899, 0.6866], ["O", 0.9184, 0.3197, 0.6758], ["O", 0.6563, 0.6103, 0.2786], ["O", 0.3386, 0.7406, 0.5169], ["Al", 0.0181, 0.2881, 0.814], ["O", 0.4178, 0.6399, 0.3218], ["O", 0.9885, 0.7942, 0.5786], ["O", 0.4635, 0.6036, 0.8432], ["O", 0.6528, 0.5096, 0.8214], ["Al", 0.4321, 0.6596, 0.5106], ["Al", 0.8509, 0.6652, 0.6218], ["Al", 0.6063, 0.928, 0.8652], ["Al", 0.3968, 0.7164, 0.8453], ["O", 0.0904, 0.9616, 0.661], ["Al", 0.1505, 0.9007, 0.6097], ["O", 0.2961, 0.9817, 0.4036], ["Al", 0.3622, 0.3869, 0.4962], ["O", 0.5789, 0.3522, 0.2453], ["O", 0.0941, 0.0002, 0.7725], ["Al", 0.5341, 0.3626, 0.7926], ["O", 0.8786, 0.8081, 0.8147], ["O", 0.7579, 0.0674, 0.6194], ["Al", 0.7055, 0.49, 0.2845], ["Al", 0.3616, 0.7715, 0.629], ["O", 0.4485, 0.5406, 0.5539], ["O", 0.5393, 0.2405, 0.4307], ["Al", 0.9658, 0.0248, 0.4246], ["O", 0.5115, 0.9212, 0.4327], ["Hf", 0.505, 0.8538, 0.3578], ["O", 0.652, 0.1228, 0.715], ["O", 0.3367, 0.4986, 0.7308], ["O", 0.0954, 0.3027, 0.7502], ["O", 0.2761, 0.3794, 0.2757], ["O", 0.0335, 0.037, 0.889], ["Al", 0.255, 0.4973, 0.3147], ["Al", 0.5557, 0.2272, 0.7105], ["O", 0.5135, 0.3617, 0.721], ["O", 0.3701, 0.0301, 0.4993], ["O", 0.3744, 0.3214, 0.3619], ["O", 0.0439, 0.0927, 0.5886], ["Hf", 0.6655, 0.6851, 0.8175], ["O", 0.7818, 0.8266, 0.5712], ["O", 0.3894, 0.0673, 0.7116], ["Al", 0.4239, 0.0844, 0.5639], ["Al", 0.3068, 0.9764, 0.3323], ["Al", 0.2053, 0.2604, 0.3945], ["Al", 0.9468, 0.4833, 0.3177], ["O", 0.1313, 0.5515, 0.307], ["O", 0.8688, 0.5329, 0.2728], ["O", 0.0665, 0.7068, 0.8215], ["O", 0.9138, 0.8832, 0.2634], ["O", 0.2683, 0.582, 0.6321], ["Al", 0.1722, 0.704, 0.3448], ["O", 0.4409, 0.7964, 0.6914], ["Al", 0.573, 0.38, 0.6094], ["O", 0.5577, 0.222, 0.7847], ["O", 0.9916, 0.5955, 0.3748], ["Al", 0.6004, 0.9549, 0.584], ["O", 0.1063, 0.749, 0.4809], ["Al", 0.3618, 0.1236, 0.4438], ["O", 0.669, 0.0549, 0.5271], ["O", 0.6531, 0.8058, 0.3568], ["Al", 0.0635, 0.1592, 0.5205], ["Al", 0.6782, 0.0193, 0.4589], ["Al", 0.0517, 0.1236, 0.7469], ["O", 0.4677, 0.1322, 0.3229], ["O", 0.928, 0.5778, 0.6516], ["O", 0.9075, 0.066, 0.6996], ["O", 0.3182, 0.5081, 0.4707], ["O", 0.6597, 0.3292, 0.6554], ["O", 0.7682, 0.1895, 0.4345], ["O", 0.3691, 0.3474, 0.798], ["O", 0.9431, 0.1103, 0.8062], ["Hf", 0.9103, 0.9473, 0.6391], ["O", 0.7928, 0.9663, 0.442], ["O", 0.7294, 0.88, 0.8623], ["O", 0.1103, 0.818, 0.7283], ["Hf", 0.1343, 0.4311, 0.6886], ["O", 0.0528, 0.2135, 0.4454], ["O", 0.0794, 0.103, 0.3686], ["Al", 0.2081, 0.0118, 0.7187], ["Al", 0.534, 0.4009, 0.3971], ["O", 0.3164, 0.9425, 0.8093], ["O", 0.3298, 0.2101, 0.2152], ["O", 0.0343, 0.4569, 0.4536], ["O", 0.2442, 0.5892, 0.819], ["O", 0.2037, 0.7863, 0.6336], ["Hf", 0.3974, 0.2475, 0.29], ["Al", 0.616, 0.3448, 0.4906], ["Al", 0.0828, 0.5711, 0.8011], ["O", 0.3419, 0.8408, 0.3215], ["O", 0.2348, 0.2788, 0.5411], ["Al", 0.9037, 0.9635, 0.8441], ["O", 0.0098, 0.9929, 0.4918], ["O", 0.5266, 0.4289, 0.4723], ["O", 0.8234, 0.3397, 0.5782], ["Hf", 0.4911, 0.0123, 0.7739], ["O", 0.5989, 0.5765, 0.3869], ["O", 0.8262, 0.7633, 0.6669], ["O", 0.507, 0.8545, 0.8029], ["O", 0.5441, 0.2642, 0.5533], ["O", 0.639, 0.0848, 0.84], ["O", 0.4615, 0.8192, 0.9001], ["O", 0.1251, 0.8257, 0.3294], ["Al", 0.227, 0.2058, 0.6069], ["O", 0.6149, 0.707, 0.7494], ["Hf", 0.3, 0.8397, 0.4638], ["O", 0.636, 0.3873, 0.3445], ["O", 0.5869, 0.7399, 0.4793], ["O", 0.2183, 0.1817, 0.7086], ["Hf", 0.9461, 0.5948, 0.4501], ["Hf", 0.6635, 0.2127, 0.364], ["Al", 0.2005, 0.5176, 0.4289], ["O", 0.8439, 0.3185, 0.337], ["Al", 0.3579, 0.4826, 0.6164], ["Al", 0.8103, 0.1894, 0.5635], ["O", 0.457, 0.9675, 0.5987], ["Hf", 0.0303, 0.9303, 0.3243], ["H", 0.8282, 0.8, 0.2589], ["H", 0.2588, 0.3661, 0.2384], ["H", 0.2414, 0.1322, 0.2122], ["H", 0.57, 0.3586, 0.2078], ["H", 0.0582, 0.9859, 0.9118], ["H", 0.1776, 0.2653, 0.865], ["H", 0.2446, 0.855, 0.8219], ["H", 0.6823, 0.1795, 0.8482]]}, "structure_after_r2scan": {"lattice_angstrom": [[11.424, 0.0, 0.0], [-5.712, 9.894, 0.0], [0.0, 0.0, 25.355]], "sites_fractional": [["W", 0.1531, 0.6923, 0.0586], ["Se", 0.8211, 0.3589, 0.9916], ["Se", 0.8201, 0.3577, 0.124], ["W", 0.3219, 0.0245, 0.0591], ["Se", 0.9868, 0.6912, 0.9922], ["Se", 0.9857, 0.6902, 0.1248], ["W", 0.1533, 0.1925, 0.0581], ["Se", 0.8196, 0.8566, 0.9925], ["Se", 0.8195, 0.8579, 0.1246], ["W", 0.3208, 0.5258, 0.0574], ["Se", 0.9866, 0.1921, 0.9923], ["Se", 0.9867, 0.1916, 0.1241], ["W", 0.4861, 0.8574, 0.0581], ["Se", 0.1534, 0.5263, 0.992], ["Se", 0.1539, 0.5247, 0.1238], ["W", 0.4866, 0.3578, 0.0577], ["Se", 0.1549, 0.0235, 0.9943], ["Se", 0.1517, 0.0232, 0.1233], ["W", 0.6532, 0.6912, 0.0586], ["Se", 0.3201, 0.3581, 0.9917], ["Se", 0.3205, 0.3604, 0.123], ["W", 0.8208, 0.0244, 0.058], ["Se", 0.4883, 0.6921, 0.9924], ["Se", 0.4861, 0.691, 0.1242], ["W", 0.6549, 0.1921, 0.0573], ["Se", 0.3195, 0.8584, 0.9929], ["Se", 0.3206, 0.8576, 0.1249], ["W", 0.8206, 0.5245, 0.0581], ["Se", 0.4865, 0.1905, 0.992], ["Se", 0.49, 0.1926, 0.1234], ["W", 0.9847, 0.8554, 0.0586], ["Se", 0.6537, 0.5252, 0.9922], ["Se", 0.6533, 0.5241, 0.1239], ["W", 0.9866, 0.3582, 0.058], ["Se", 0.6535, 0.0234, 0.9919], ["Se", 0.654, 0.0251, 0.1235], ["O", 0.8488, 0.7052, 0.4758], ["Al", 0.5797, 0.6404, 0.327], ["Al", 0.3293, 0.3429, 0.7392], ["Al", 0.9199, 0.8331, 0.5246], ["O", 0.9502, 0.2214, 0.5232], ["Al", 0.3028, 0.4516, 0.8397], ["Al", 0.8141, 0.1362, 0.6844], ["O", 0.9196, 0.8602, 0.3897], ["O", 0.6967, 0.555, 0.5929], ["O", 0.535, 0.7859, 0.591], ["O", 0.2064, 0.3314, 0.6402], ["Al", 0.9454, 0.2773, 0.4564], ["Al", 0.0066, 0.7982, 0.7885], ["O", 0.2062, 0.4095, 0.3754], ["O", 0.1134, 0.5713, 0.7278], ["Al", 0.8342, 0.3887, 0.6452], ["Al", 0.6195, 0.6801, 0.5912], ["O", 0.637, 0.0342, 0.3359], ["O", 0.2645, 0.6851, 0.4041], ["Hf", 0.7257, 0.7516, 0.4268], ["O", 0.4154, 0.3392, 0.6171], ["O", 0.9579, 0.3927, 0.8123], ["O", 0.2818, 0.0676, 0.589], ["O", 0.2955, 0.225, 0.4494], ["Al", 0.4825, 0.6675, 0.7089], ["O", 0.7916, 0.4333, 0.4752], ["O", 0.2341, 0.0607, 0.2989], ["O", 0.141, 0.3167, 0.863], ["O", 0.5249, 0.6063, 0.6514], ["Al", 0.0895, 0.6814, 0.6869], ["O", 0.9244, 0.3166, 0.677], ["O", 0.6588, 0.6033, 0.279], ["O", 0.3496, 0.7409, 0.5159], ["Al", 0.0109, 0.279, 0.8131], ["O", 0.4234, 0.637, 0.3214], ["O", 0.9993, 0.7992, 0.5815], ["O", 0.4544, 0.601, 0.8574], ["O", 0.646, 0.5055, 0.8266], ["Al", 0.4375, 0.655, 0.5087], ["Al", 0.8571, 0.6639, 0.6225], ["Al", 0.5897, 0.9262, 0.8598], ["Al", 0.3811, 0.7088, 0.8498], ["O", 0.1081, 0.9742, 0.6633], ["Al", 0.1633, 0.905, 0.6137], ["O", 0.3034, 0.9783, 0.4026], ["Al", 0.3693, 0.3846, 0.4947], ["O", 0.5862, 0.344, 0.2464], ["O", 0.0721, 0.9759, 0.776], ["Al", 0.5304, 0.362, 0.795], ["O", 0.8627, 0.7932, 0.8206], ["O", 0.7699, 0.0673, 0.6174], ["Al", 0.7118, 0.4858, 0.2842], ["Al", 0.3703, 0.7725, 0.6298], ["O", 0.4553, 0.5439, 0.5548], ["O", 0.5464, 0.2378, 0.4296], ["Al", 0.973, 0.022, 0.4235], ["O", 0.5189, 0.9177, 0.4311], ["Hf", 0.5126, 0.8528, 0.3558], ["O", 0.6627, 0.1004, 0.7129], ["O", 0.3357, 0.5019, 0.7259], ["O", 0.111, 0.3016, 0.7529], ["O", 0.2807, 0.376, 0.2746], ["O", 0.0209, 0.0438, 0.8883], ["Al", 0.2608, 0.4946, 0.3131], ["Al", 0.5324, 0.2369, 0.7101], ["O", 0.4904, 0.3655, 0.7254], ["O", 0.3785, 0.0281, 0.498], ["O", 0.3824, 0.3201, 0.3605], ["O", 0.052, 0.0915, 0.5862], ["Hf", 0.6522, 0.6774, 0.8246], ["O", 0.7902, 0.824, 0.5709], ["O", 0.3963, 0.0672, 0.7019], ["Al", 0.4312, 0.0825, 0.5626], ["Al", 0.3136, 0.9754, 0.3311], ["Al", 0.213, 0.2582, 0.3932], ["Al", 0.9537, 0.4812, 0.3164], ["O", 0.1381, 0.5496, 0.3062], ["O", 0.8756, 0.5314, 0.272], ["O", 0.0574, 0.6949, 0.82], ["O", 0.9139, 0.8754, 0.2648], ["O", 0.2786, 0.5827, 0.6333], ["Al", 0.1798, 0.7026, 0.3436], ["O", 0.4476, 0.8055, 0.695], ["Al", 0.5823, 0.3799, 0.6062], ["O", 0.5624, 0.23, 0.7786], ["O", 0.9979, 0.5924, 0.374], ["Al", 0.6092, 0.9572, 0.5837], ["O", 0.1141, 0.7443, 0.481], ["Al", 0.3689, 0.1206, 0.4423], ["O", 0.6759, 0.0546, 0.5261], ["O", 0.6584, 0.8018, 0.3572], ["Al", 0.0681, 0.1581, 0.5188], ["Al", 0.6846, 0.017, 0.4578], ["Al", 0.0526, 0.1127, 0.7501], ["O", 0.4734, 0.1329, 0.3223], ["O", 0.9296, 0.5709, 0.6519], ["O", 0.9215, 0.0661, 0.6982], ["O", 0.3269, 0.5066, 0.4687], ["O", 0.6564, 0.3313, 0.659], ["O", 0.7741, 0.1873, 0.4333], ["O", 0.3659, 0.3548, 0.8093], ["O", 0.9343, 0.1025, 0.8034], ["Hf", 0.9254, 0.9476, 0.6388], ["O", 0.7996, 0.9646, 0.4407], ["O", 0.7161, 0.8816, 0.8596], ["O", 0.0863, 0.8001, 0.7266], ["Hf", 0.1451, 0.4303, 0.689], ["O", 0.0586, 0.2107, 0.4446], ["O", 0.0869, 0.1006, 0.3678], ["Al", 0.2137, 0.0011, 0.7287], ["Al", 0.5416, 0.398, 0.3962], ["O", 0.3085, 0.9593, 0.7855], ["O", 0.3282, 0.2096, 0.2134], ["O", 0.0425, 0.455, 0.4523], ["O", 0.2304, 0.5668, 0.8281], ["O", 0.2109, 0.7849, 0.6364], ["Hf", 0.3988, 0.245, 0.2874], ["Al", 0.6241, 0.3413, 0.4893], ["Al", 0.0777, 0.5606, 0.8013], ["O", 0.3484, 0.8395, 0.3202], ["O", 0.239, 0.2796, 0.5386], ["Al", 0.892, 0.9565, 0.8432], ["O", 0.0158, 0.9909, 0.4909], ["O", 0.5335, 0.4251, 0.4725], ["O", 0.8201, 0.3335, 0.5818], ["Hf", 0.4948, 0.9892, 0.7554], ["O", 0.6052, 0.574, 0.3878], ["O", 0.8347, 0.7642, 0.6674], ["O", 0.4769, 0.8339, 0.8009], ["O", 0.5542, 0.2608, 0.552], ["O", 0.6235, 0.0723, 0.8267], ["O", 0.4499, 0.8295, 0.8987], ["O", 0.1305, 0.8229, 0.3297], ["Al", 0.2364, 0.2055, 0.6027], ["O", 0.6044, 0.6979, 0.7557], ["Hf", 0.3077, 0.8374, 0.4631], ["O", 0.65, 0.3894, 0.3459], ["O", 0.5964, 0.7386, 0.4808], ["O", 0.2244, 0.1713, 0.7252], ["Hf", 0.9539, 0.5925, 0.4492], ["Hf", 0.6704, 0.2108, 0.3623], ["Al", 0.2078, 0.5157, 0.4271], ["O", 0.8512, 0.3159, 0.3354], ["Al", 0.3706, 0.4808, 0.619], ["Al", 0.8169, 0.1902, 0.5628], ["O", 0.4635, 0.9667, 0.5979], ["Hf", 0.0361, 0.9268, 0.3236], ["H", 0.8302, 0.7914, 0.2586], ["H", 0.2587, 0.3573, 0.2377], ["H", 0.2436, 0.1268, 0.2091], ["H", 0.5831, 0.3391, 0.2086], ["H", 0.0525, 0.0039, 0.9137], ["H", 0.1263, 0.2291, 0.8764], ["H", 0.2575, 0.8896, 0.8116], ["H", 0.6622, 0.1681, 0.8313]]}, "definitions": "The barrier for holes is the channel's valence edge less the insulator's, and that for electrons is the insulator's conduction edge less the channel's. By our own rule, the glass's valence edge passes over one filled level for every 20 anions, which in oxides usually puts it 0.2 to 0.7 eV under the highest, and with nitrogen can put it further. Its conduction edge passes over up to as many empty levels that are spread over fewer than ten atoms.", "run_times": ["r²SCAN and HSE06 on the channel in our DFT code, 2 runs (3 to 12 atoms): 24 to 45 s each on 16 vCPUs (AMD EPYC, Intel Xeon).", "melt, quench and vibrations of the glass with PET-MAD, 6 runs (117 atoms): 940 to 1,363 s each on 4 vCPUs (Intel Xeon).", "r²SCAN relaxation of the glass in our DFT code, 6 runs (117 atoms): 84 to 136 s each on 16 vCPUs (AMD EPYC).", "levels of the glass in our DFT code, once with HSE06 and twice with dielectric-dependent PBE0, 6 runs (117 atoms): 218 to 411 s each on 16 vCPUs (AMD EPYC).", "melt and quench of the film with PET-MAD, 16 runs (155 atoms): 2,540 to 5,944 s each on 4 vCPUs (AMD EPYC).", "relaxation of the sheet on the film with PET-MAD and D3, 16 runs (191 atoms): 163 to 2,633 s each on 4 vCPUs (AMD EPYC, Intel Xeon).", "r²SCAN+rVV10 relaxation of the stack in our DFT code, 16 runs (191 atoms): 76 to 162 s each on 16 vCPUs (AMD EPYC, Intel Xeon)."]}